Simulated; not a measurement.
{"formula": "ScFeGa2", "space_group": "Cmcm", "property": "relaxed structure and formation energy", "method": {"name": "r²SCAN", "program": "dft", "known_error": "On magnetic metals in our tests, it missed measured formation enthalpies by 0.08 eV per atom and volumes by 2% on average. Its competing phases and elements may have used any of our builds. Put on one zero, their energies agreed within 0.13 meV per atom in nine of ten, but about one magnetic run in fifty ended in another state."}, "notes": ["A learned potential took the relaxation's first steps, and DFT finished it. No distortion of lower symmetry was looked for, except any that an order of spins or orbitals brings, so the crystal may be unstable against one.", "The hull is built from a list of measured and predicted phases of these elements, in the same method. Most of those were relaxed by a learned potential and then loosely by DFT, which in a few left the potential's cell as it was.", "In our tests the cohesive energies of 22 transition metals missed by 0.4 eV per atom on average, and a compound carries its elements' errors in proportion.", "The states at the Fermi level are averaged over about 0.1 eV.", "The formation energy is relative to hcp Sc (ferromagnetic in r²SCAN, unlike the real metal; the moments lower that metal by about 40 meV per Sc atom), ferromagnetic bcc Fe and α-Ga.", "Our list of phases has no other structure of this formula, so none was compared.", "r²SCAN puts the magnetic metals Cr, Fe and Co too low in energy beside many of their compounds, so one that has been made can seem unstable, most of all where that element is among its competing phases. In our tests, the formation energies of CoSb, Co₂P, Zr₂Co, HfCo₂, FeGe, FeSi and Cr₃Si lay about 0.1 to 0.2 eV per atom above measured ones, but those of Pt's alloys with Cr or Fe (CrPt₃, FePt, FePt₃ and Fe₃Pt) lay about as far below.", "r²SCAN can give a metal moments that are too large, or that the real one lacks, and can choose the wrong order."], "values": {"formation_energy_eV_per_atom": -0.397, "energy_above_hull_meV_per_atom": 81, "cohesive_energy_eV_per_atom": 3.99, "band_gap_eV": 0.0, "states_at_fermi_level_per_eV_per_atom": 0.37, "unenhanced_sommerfeld_coefficient_mJ_per_K2_per_mol_of_atoms": 0.87, "density_g_per_cm3": 6.24, "volume_Å3_per_atom": 15.97, "magnetic_order": "ferromagnetic", "kind_of_order_is_decided_in_this_method": true, "net_moment_μB_per_formula_unit": 2.19, "dimensions_of_bonding": 3, "is_polar": false, "nearest_neighbours_Å": {"Fe–Ga": 2.45, "Sc–Fe": 2.81}, "neighbours": {"Sc": "5 Fe (1 at 2.81, 2 at 2.98 and 2 at 3.32 Å), 10 Ga (4 at 2.84, 2 at 3.11 and 4 at 3.20 Å) and 2 Sc at 3.46 Å", "Fe": "6 Ga (2 at 2.45 and 4 at 2.55 Å) and 3 Sc (1 at 2.81 and 2 at 2.98 Å)", "Ga": "3 Fe (1 at 2.45 and 2 at 2.55 Å), 2 Ga at 2.48 and 2.64 Å and 5 Sc (2 at 2.84, 1 at 3.11 and 2 at 3.20 Å)"}, "shortest_distances_of_other_pairs_Å": {"Fe–Fe": 3.83}, "lowest_mixture_of_other_formulas": [{"formula": "Sc3Ga5", "space_group": "Pnma", "share_of_atoms": 0.667, "formation_energy_eV_per_atom": -0.655, "structure_is_from": "the Materials Project"}, {"formula": "Fe3Ga", "space_group": "Pm-3m", "share_of_atoms": 0.333, "formation_energy_eV_per_atom": -0.126, "structure_is_from": "the Materials Project"}], "energy_above_that_mixture_meV_per_atom": 81}, "structure": {"cell": {"a": 4.208, "b": 9.85, "c": 6.166}, "sites": [["Sc", "4c", 0, 0.0798, 0.25], ["Fe", "4c", 0, 0.7946, 0.25], ["Ga", "8f", 0, 0.3698, 0.0491]], "relaxed_in": "r²SCAN", "before_relaxation": {"source": "a calculated one from the Alexandria database", "space_group": "Cmcm", "cell": {"a": 4.136, "b": 9.813, "c": 6.33}, "sites": [["Sc", "4c", 0, 0.077, 0.25], ["Fe", "4c", 0, 0.7954, 0.25], ["Ga", "8f", 0, 0.3672, 0.05]]}}, "notes_on_the_results": {"notes": ["The relaxed crystal is itself among the listed phases, one built by analogy with a form of ScNiGa₂."]}, "run_times": {"relaxation_and_ground_state": ["The learned potential PET-OMat, first guess at the structure, which DFT may not use (8 atoms): 6 s on 4 vCPUs (AMD EPYC).", "r²SCAN single point, 4 runs (8 atoms): from 10 s (384 k-points, light settings) to 44 s (384 k-points, spin-polarised, light settings) on 4 vCPUs (Intel Xeon), summing to 89 s.", "r²SCAN single point, 14 runs (spin-polarised): from 9 s (16 atoms, 192 k-points, light settings) to 3.1 min (32 atoms, 256 k-points) on 16 vCPUs, summing to 9.6 min.", "r²SCAN relaxation, 6 runs (spin-polarised): from 18 s (16 atoms, 150 k-points, 5 steps) to 90 s (32 atoms, 80 k-points, 5 steps) on 16 vCPUs, summing to 3.8 min.", "r²SCAN single point with band energies (8 atoms, 1,024 k-points, bands at 301 k-points, spin-polarised): 18 s on 16 vCPUs (AMD EPYC).", "Together these used 3.7 vCPU-hours."]}}